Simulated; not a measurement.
{"formula": "HoErAg2Se4", "space_group": "Cmm2", "property": "refractive index and optical absorption", "method": {"name": "r²SCAN by independent particles, moved to HSE06's gap, without excitons, local fields, phonons or spin–orbit coupling", "program": "our DFT code", "known_error": "We have no test with 4f electrons held in the core, and in our tests on 54 other crystals with direct gaps over 1.2 eV, it missed the refractive index measured below the gap by 3% on average."}, "notes": ["The 4f electrons of Ho and Er are held in the core, so every transition from or to them is missing, and the real crystal can absorb light below these onsets.", "The onsets share the error of HSE06's gap. In our tests on 80 compounds of Cu or Ag, HSE06 missed the measured gap by 0.35 eV on average, and was usually too narrow.", "The remaining notes are on the crystal's structure and ground state.", "Ho and Er are calculated as trivalent, with their 4f electrons held in the core, so those moments and levels are left out. Their PAW files are pslibrary's, regenerated with an added f projector that was set by agreement with VASP.", "r²SCAN puts Cu's and Ag's filled d levels too high, so such a compound's gap is typically 0.6 to 1.1 eV too narrow, and can close."], "caution": "Some of these results are doubtful; see the notes after them.", "structure": {"cell": {"a": 9.526, "b": 9.523, "c": 4.241}, "sites": [["Ag", "4c", 0.25, 0.25, 0], ["Ho", "2a", 0, 0, 0.2116], ["Er", "2b", 0, 0.5, 0.7864], ["Se", "4d", 0.2023, 0, 0.7195], ["Se", "4e", 0, 0.2991, 0.2783]], "relaxed_in": "r²SCAN", "starting_structure": "a calculated one from the Open Quantum Materials Database"}, "values": {"refractive_index_at_long_wavelengths": 2.75, "electronic_permittivity": 7.56, "refractive_index_at_589_nm": 3.05, "refractive_index_at_589_nm_by_polarisation": {"along a": 3.07, "along b": 3.07, "along c": 3.03}, "birefringence_at_long_wavelengths": 0.075, "birefringence_at_589_nm": 0.045, "abbe_number": null, "onset_of_direct_absorption_at_1_per_μm_eV": 2.36, "onset_above_band_gap_eV": 0.53, "onset_of_direct_absorption_at_10_per_μm_eV": 3.08, "direct_absorption_at_589_nm_per_μm": 0.0062, "efficiency_of_an_ideal_solar_cell_0.5_μm_thick_by_direct_absorption_percent": 11.0}, "ground_state": {"method": "r²SCAN", "program": "our DFT code", "energy_above_hull_meV_per_atom": 0, "magnetic_order_without_4f_moments": "none"}, "notes_on_the_results": {"notes": ["Every transition is moved up by 0.46 eV, which makes the least direct gap 1.84 eV, as in HSE06. That is also its band gap.", "The transition across r²SCAN's least direct gap, at Γ, is forbidden or nearly so: its Kane energy 2|p|²/m is under 0.01 eV. The first transition at that point whose mean Kane energy is 1 eV or more lies 0.55 eV higher.", "Direct absorption that is under 1 per μm, but can still matter in a thick piece, begins at the least direct gap of 1.84 eV.", "Some polarisation reaches 1 per μm at 2.35 eV, and at 2.45 eV all of them do, a spread of 0.11 eV. By axis, it is first reached at 2.45 eV along a, 2.45 eV along b and 2.35 eV along c.", "Up to 9 eV, the mean ε₂, smoothed by 0.1 eV, has peaks of 11 at 4.1 eV and 7.3 at 7.6 eV.", "Light of 589 nm lies above the direct gap, so the index there is the real part of a complex one, which we haven't tested and which can change fast with the wavelength. The mean index rises by 0.3116 from 656 to 486 nm, for an Abbe number of 6.6, which doesn't count, since the crystal absorbs at or near those wavelengths.", "Sunlight (AM1.5G) offers 18.6 mA/cm² above the band gap of 1.84 eV, of which a film 500 nm thick on a mirror, with no reflection at its front, absorbs 7.9. With only the radiative loss of a perfect absorber with that gap, a film's efficiency would be 11.0%."]}, "run_times": {"this_property": ["Our DFT code, HSE06 single point with band energies (8 atoms, 105 k-points, bands at 4 k-points): 3.4 min on 16 vCPUs (Intel Xeon).", "Our DFT code, r²SCAN single point with independent-particle optics (8 atoms, 90 k-points, 45-point k-mesh for the optics, 108 bands, k·p interpolation between the k-points): 2.0 min on 4 vCPUs (Intel Xeon).", "Our DFT code, r²SCAN single point with independent-particle optics (8 atoms, 90 k-points, 1 k-point for the optics, 23 empty bands): 49 s on 4 vCPUs (Intel Xeon).", "Together these used 66 vCPU-minutes."]}}